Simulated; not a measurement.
{"formula": "K5La4Si4O16F", "space_group": "I-4", "property": "relaxed structure and formation energy", "method": {"name": "r²SCAN", "program": "dft", "known_error": "On oxides and halides in our tests, it missed measured formation enthalpies by 0.07 eV per atom and volumes by 1% on average. Its competing phases and elements may have used any of our builds. Put on one zero, their energies agreed within 0.13 meV per atom in nine of ten, but about one magnetic run in fifty ended in another state."}, "notes": ["The hull is built from a list of measured and predicted phases of these elements, in the same method. Most of those were relaxed by a learned potential and then loosely by DFT, which in a few left the potential's cell as it was.", "A label such as K1 counts that element's sites, in the structure's order.", "Our list of phases has no other structure of this formula, so none was compared.", "The gap in r²SCAN is typically 20 to 30% too narrow, by our tests."], "values": {"formation_energy_eV_per_atom": -3.19, "energy_above_hull_meV_per_atom": 0, "cohesive_energy_eV_per_atom": 6.02, "band_gap_eV": 5.56, "gap_is_direct": true, "least_direct_gap_eV": 5.56, "density_g_per_cm3": 4.36, "volume_Å3_per_atom": 14.45, "magnetic_order": "none", "dimensions_of_bonding": 3, "is_polar": false, "nearest_neighbours_Å": {"Si–O": 1.63, "La–O": 2.45, "K–O": 2.6, "La–F": 2.75, "K–F": 2.77}, "neighbours": {"K1": "2 F at 2.77 Å and 8 O (4 at 2.89 and 4 at 2.95 Å)", "K2": "7 O at 2.60 to 2.92 Å [1 more O at 3.35 Å]", "La": "7 O at 2.45 to 2.69 Å and 1 F at 2.75 Å [1 more O at 3.30 Å]", "Si": "4 O (1 at 1.63 and 3 at 1.64 Å) [SiO₄ tetrahedron, angles 106 to 112°]", "O1 and O2": "1 Si at 1.63 to 1.64 Å, 2 La at 2.45 to 2.54 Å and 2 K at 2.86 to 2.95 Å", "O3": "1 Si at 1.64 Å, 1 La at 2.50 Å and 4 K at 2.72 to 2.81 Å", "O4": "1 Si at 1.64 Å, 2 La at 2.57 and 2.69 Å and 1 K at 2.60 Å", "F": "4 La at 2.75 Å and 2 K at 2.77 Å"}, "shortest_distances_of_other_pairs_Å": {"La–Si": 3.15, "K–Si": 3.28, "K–K": 3.47, "K–La": 3.68, "La–La": 3.89}, "lowest_mixture_of_other_formulas": [{"formula": "KLaSiO4", "space_group": "Pnma", "share_of_atoms": 0.933, "formation_energy_eV_per_atom": -3.195, "structure_is_by_analogy": true}, {"formula": "KF", "space_group": "Fm-3m", "share_of_atoms": 0.067, "formation_energy_eV_per_atom": -2.929, "structure_is_from": "the Materials Project"}], "energy_above_that_mixture_meV_per_atom": -13}, "structure": {"cell": {"a": 12.515, "c": 5.537}, "sites": [["K", "2a", 0, 0, 0], ["K", "8g", 0.0928, 0.3971, 0.4996], ["La", "8g", 0.1179, 0.8147, 0.5141], ["Si", "8g", 0.1035, 0.2456, 0.0078], ["O", "8g", 0.0364, 0.2062, 0.245], ["O", "8g", 0.0494, 0.199, 0.7608], ["O", "8g", 0.1149, 0.3758, 0.9963], ["O", "8g", 0.1995, 0.7752, 0.9549], ["F", "2b", 0, 0, 0.5]], "relaxed_in": "r²SCAN", "before_relaxation": {"source": "a calculated one from the Materials Project", "space_group": "I-4", "cell": {"a": 12.598, "c": 5.57}, "sites": [["K", "2a", 0, 0, 0], ["K", "8g", 0.0921, 0.3982, 0.4984], ["La", "8g", 0.1198, 0.8149, 0.5089], ["Si", "8g", 0.1017, 0.2461, 0.0032], ["O", "8g", 0.0367, 0.2056, 0.2447], ["O", "8g", 0.0439, 0.2015, 0.7562], ["O", "8g", 0.1147, 0.3765, 0.9963], ["O", "8g", 0.1982, 0.7768, 0.9762], ["F", "2b", 0, 0, 0.5]]}}, "notes_on_the_results": {"notes": ["DFT reaches this structure both by itself and after a learned potential has taken the relaxation's first steps. No distortion of lower symmetry was looked for, except any that an order of spins or orbitals brings, so the crystal may be unstable against one.", "Through its 7 O and 1 F, La shares faces with 2 La, edges with 2 Si, and corners with 3 La and 3 Si. Through its 4 O, Si shares edges with 2 La, and corners with 3 La. That count leaves out K.", "The formation energy is relative to bcc K, double hcp La, diamond Si, O₂ molecules and F₂ molecules.", "The relaxed crystal is itself among the listed phases, one from the Materials Project, and the Materials Project or the COD lists a sample in its space group.", "No moments survive from a start with parallel spins.", "The band gap is direct, at Γ. The conduction bands are as low at the zone-boundary point k = (1, 0, 0), to within 0.01 eV. Here k is in the reciprocal axes of the conventional cell."]}, "run_times": {"relaxation_and_ground_state": ["r²SCAN single point, 2 runs (30 atoms, 24 k-points, spin-polarised): 39 s each on 4 vCPUs (AMD EPYC).", "r²SCAN single point (30 atoms, 81 k-points): 12 s on 16 vCPUs (AMD EPYC).", "r²SCAN relaxation, 2 runs (30 atoms, 24 k-points): 15 s (5 steps) and 16 s (6 steps) on 16 vCPUs (AMD EPYC).", "r²SCAN single point with band energies, 2 runs (30 atoms, 24 k-points): 15 s (bands at 15 k-points) and 28 s (bands at 38 k-points) on 16 vCPUs (AMD EPYC).", "Together these used 28 vCPU-minutes."]}}